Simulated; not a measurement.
{"formula": "Nd3Ti3O8Se2", "space_group": "P2_1/m", "property": "Bader charges", "method": {"name": "r²SCAN+U (U = 1.4 eV on Ti), with Bader's analysis of the density", "program": "our DFT code", "known_error": "In our tests on ten compounds of lanthanides with 4f in the core, our DFT code's charge on the lanthanide was 0.03 to 0.08 e higher than VASP's, and no other element's differed by more."}, "notes": ["Sites are numbered by element in the order of the structure's list, and are given only where an element's atoms differ by 0.05 e or more.", "A Bader charge is not an oxidation state: in a salt it's usually smaller, and in an alloy it also counts how the atoms share the space.", "Our own script averages the atoms' charges, and gives any maximum of the density on a bond between two like atoms of a non-metal or metalloid to those atoms.", "The remaining notes are on the crystal's structure and ground state.", "Nd is calculated as trivalent, with its 4f electrons held in the core, so their moment and levels are left out. Its PAW file is pslibrary's, regenerated with an added f projector that was set by agreement with VASP.", "r²SCAN+U can choose the wrong magnetic order, or give one to a crystal that really has none.", "A U can give moments to a compound with one d electron that really has none, as it does the metal SrVO₃, and VO₂, whose ions really pair."], "structure": {"cell": {"a": 9.844, "b": 3.933, "c": 13.678, "beta": 111.51}, "sites": [["Nd", "2e", 0.1112, 0.25, 0.1627], ["Nd", "2e", 0.1815, 0.25, 0.5904], ["Nd", "2e", 0.3292, 0.25, 0.9166], ["Ti", "2e", 0.451, 0.25, 0.4046], ["Ti", "2e", 0.5484, 0.25, 0.2291], ["Ti", "2e", 0.7859, 0.25, 0.5996], ["O", "2e", 0.2503, 0.25, 0.4246], ["O", "2e", 0.3764, 0.25, 0.2487], ["O", "2e", 0.4049, 0.25, 0.7656], ["O", "2e", 0.5272, 0.25, 0.0844], ["O", "2e", 0.5716, 0.25, 0.5655], ["O", "2e", 0.6423, 0.25, 0.3838], ["O", "2e", 0.859, 0.25, 0.7402], ["O", "2e", 0.9152, 0.25, 0.5303], ["Se", "2e", 0.8201, 0.25, 0.9811], ["Se", "2e", 0.8652, 0.25, 0.2531]], "relaxed_in": "r²SCAN+U (U = 1.4 eV on Ti)", "starting_structure": "a calculated one from the Materials Project"}, "values": {"mean_charges_e": {"Nd": 2.12, "Ti": 2.23, "O": -1.31, "Se": -1.29}, "charges_of_unlike_sites_e": {"Nd1": 2.1, "Nd2": 2.18, "Nd3": 2.08, "Ti1": 2.07, "Ti2": 2.31, "Ti3": 2.31, "O1": -1.34, "O2": -1.23, "O3": -1.33, "O4": -1.34, "O5": -1.33, "O6": -1.34, "O7": -1.26, "O8": -1.3}, "mean_basin_volumes_Å3": {"Nd": 17.2, "Ti": 7.6, "O": 13.5, "Se": 32.0}}, "ground_state": {"method": "r²SCAN+U", "program": "our DFT code", "energy_above_hull_meV_per_atom": 0, "magnetic_order_without_4f_moments": "antiferromagnetic"}, "run_times": {"this_property": ["Our DFT code, r²SCAN+U single point with Bader charges (64 atoms, 40 k-points, spin-polarised): 9.0 min on 16 vCPUs (Intel Xeon)."]}}